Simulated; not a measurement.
{"formula": "MgCd3Te4", "space_group": "Amm2", "property": "point defect", "of": {"defect": "interstitial H"}, "method": {"name": "DD-RSH-CAM supercell at one k-point, with the atoms held where r²SCAN+rVV10 left them after a search in PBEsol, and corrected for its size", "program": "VASP 6.6.1, with our DFT code for the band gap and the permittivities, and pydefect 0.10.1 for the correction", "known_error": "Hydrogen's levels were 0.13 eV from measured ones on average in eight semiconductors."}, "notes": ["Charges from +1 to −1 were calculated, in a supercell of 48 atoms whose images lie 12.2 Å apart. There, at one mean-value k-point, away from Γ, VASP relaxed eleven defect structures with PBEsol, and then, with r²SCAN+rVV10, the best at each charge that the defect held. A relaxation stops, often at its first step in the second functional, once it is predicted to gain under 4 meV more in the first or 8 meV in the second, and that gain is counted. One that runs out of steps may have up to 50 meV left. The size correction (after Kumagai and Oba) uses a static permittivity of 9.5.", "Only its likeliest places were calculated, so a lower one may have been missed. Only the nearest neighbours are listed, so longer bonds may be left out.", "The remaining notes are on the crystal's structure and ground state.", "The gap in r²SCAN+rVV10 is typically 20 to 30% too narrow, by our tests.", "With spin–orbit coupling a gap in r²SCAN+rVV10 is usually too narrow, so it needn't be nearer the real one than the gap without."], "structure": {"cell": {"a": 4.596, "b": 9.184, "c": 12.992}, "sites": [["Mg", "2a", 0, 0, 0], ["Cd", "2a", 0, 0, 0.498], ["Cd", "4e", 0.5, 0.2488, 0.249], ["Te", "2b", 0.5, 0, 0.1212], ["Te", "2b", 0.5, 0, 0.6239], ["Te", "4d", 0, 0.247, 0.8752]], "relaxed_in": "r²SCAN+rVV10", "starting_structure": "a calculated one, made by putting other elements into a structure from the Materials Project or the Crystallography Open Database and relaxing it with the learned potential PET-OMat"}, "values": {"host_band_gap_eV": 2.38, "stable_charges": [1, -1], "transition_levels": [{"charges": "+1/-1", "above_valence_band_eV": 1.32, "below_conduction_band_eV": 1.07}]}, "ground_state": {"method": "r²SCAN+rVV10", "program": "our DFT code", "energy_above_hull_meV_per_atom": 2, "magnetic_order": "none"}, "notes_on_the_results": {"notes": ["VASP then ran DD-RSH-CAM on three of the defect's structures and on the perfect cell, with the atoms held. Those are the states that were stable in r²SCAN or might become so, and the hybrid hasn't tested any other charge. The valence-band top is the perfect cell's highest level, moved by r²SCAN's step from its k-point to the true top, and the gap of 2.4 eV is DD-RSH-CAM's by our DFT code. These values leave out spin–orbit coupling, which narrows the ground state's gap by 0.25 eV. DD-RSH-CAM's share of exact exchange falls from 100% at short range to 15% at long range, which is the inverse of the crystal's electronic permittivity, and is half way between at 0.4 Å.", "As the Fermi level rises through the gap, the defect's charge goes from +1 to −1. (+1/−1) lies 1.32 eV above the valence-band top and 1.07 eV below the conduction-band bottom. It takes more than one electron at once (negative U), and there the charge 0 lies 0.70 eV higher.", "Counting from the valence-band top, the study from r²SCAN+rVV10's energies, in HSE06's gap of 1.9 eV, has (+1/−1) at 1.00 eV. That puts (+1/−1) 0.92 eV below HSE06's conduction-band bottom.", "At a charge of +1, it has 1 Te at 1.68 Å. At a charge of −1, it has 2 Mg at 1.90 Å, and 2 Mg atoms have moved 0.7 to 0.8 Å towards it."]}, "run_times": {"this_property": ["Our DFT code, r²SCAN DFPT permittivity and Born charges with their ground state (8 atoms, 54 k-points, 250-point k-mesh for the density and further k-points of its own for the field's response): 83 s on 16 vCPUs (AMD EPYC).", "Our DFT code, RPA@r²SCAN dielectric matrix at one q-point with its ground state (8 atoms, 2 k-points, 1,144 empty bands, 150 eV screening cutoff): 20 s on 16 vCPUs (AMD EPYC).", "Our DFT code, DD-RSH-CAM single point (8 atoms, 45 k-points): 55 s on 16 vCPUs (AMD EPYC).", "Our DFT code, DD-RSH-CAM's screened stand-in single point with band energies (8 atoms, 45 k-points, bands at 1 k-point): 72 s on 16 vCPUs (AMD EPYC).", "Our DFT code, r²SCAN single point, 2 runs (8 atoms): 6 s (32 k-points) and 13 s (128 k-points) on 4 vCPUs (AMD EPYC).", "Our DFT code, r²SCAN single point with band energies, 3 runs (8 atoms): from 6 s (32 k-points, bands at 10 k-points) to 23 s (32 k-points, bands at 63 k-points) on 4 vCPUs, summing to 42 s.", "Our DFT code, HSE06 single point with band energies (8 atoms, 45 k-points, bands at 1 k-point): 48 s on 16 vCPUs (AMD EPYC).", "Our DFT code, r²SCAN DFPT Γ-point phonons, permittivity and Born charges with their ground state (8 atoms, 54 k-points, 250-point k-mesh for the density and further k-points of its own for the field's response): 3.9 min on 4 vCPUs (AMD EPYC 9R45).", "pydefect, finite-size charge corrections, 15 runs: 2 to 3 s each on 4 vCPUs, summing to 33 s.", "Its runs, timed or not, include those on the perfect crystal, and the semilocal search for the defect's structures."]}}